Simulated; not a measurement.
{"formula": "Cr3Co3B4", "space_group": "Amm2", "property": "relaxed structure and formation energy", "method": {"name": "r²SCAN", "program": "dft", "known_error": "On magnetic metals in our tests, it missed measured formation enthalpies by 0.08 eV per atom and volumes by 2% on average. Its competing phases and elements may have used any of our builds. Put on one zero, their energies agreed within 0.13 meV per atom in nine of ten, but about one magnetic run in fifty ended in another state."}, "notes": ["A learned potential took the relaxation's first steps, and DFT finished it. No distortion of lower symmetry was looked for, except any that an order of spins or orbitals brings, so the crystal may be unstable against one.", "The hull is built from a list of measured and predicted phases of these elements, in the same method. Most of those were relaxed by a learned potential and then loosely by DFT, which in a few left the potential's cell as it was.", "In our tests the cohesive energies of 22 transition metals missed by 0.4 eV per atom on average, and a compound carries its elements' errors in proportion.", "The states at the Fermi level are averaged over about 0.1 eV.", "A label such as Cr1 counts that element's sites, in the structure's order.", "Our list of phases has no other structure of this formula, so none was compared.", "r²SCAN puts the magnetic metals Cr, Fe and Co too low in energy beside many of their compounds, so one that has been made can seem unstable, most of all where that element is among its competing phases. In our tests, the formation energies of CoSb, Co₂P, Zr₂Co, HfCo₂, FeGe, FeSi and Cr₃Si lay about 0.1 to 0.2 eV per atom above measured ones, but those of Pt's alloys with Cr or Fe (CrPt₃, FePt, FePt₃ and Fe₃Pt) lay about as far below.", "r²SCAN can give a metal moments that are too large, or that the real one lacks, and can choose the wrong order."], "caution": "Some of these results are doubtful; see the notes after them.", "structure": {"cell": {"a": 3.16, "b": 7.512, "c": 7.336}, "sites": [["Cr", "2a", 0, 0, 0], ["Cr", "4d", 0, 0.1769, 0.3301], ["Co", "2a", 0, 0, 0.6504], ["Co", "4e", 0.5, 0.2476, 0.0781], ["B", "2b", 0.5, 0, 0.2115], ["B", "2b", 0.5, 0, 0.4587], ["B", "4e", 0.5, 0.1177, 0.8223]], "relaxed_in": "r²SCAN", "before_relaxation": {"source": "a calculated one, made by putting other elements into a structure from the Materials Project or the Crystallography Open Database and relaxing it with the learned potential PET-OMat", "space_group": "Amm2", "cell": {"a": 3.094, "b": 7.516, "c": 7.395}, "sites": [["Cr", "2a", 0, 0, 0], ["Cr", "4d", 0, 0.1729, 0.3299], ["Co", "2a", 0, 0, 0.6506], ["Co", "4e", 0.5, 0.2473, 0.078], ["B", "2b", 0.5, 0, 0.2106], ["B", "2b", 0.5, 0, 0.4543], ["B", "4e", 0.5, 0.1178, 0.8214]]}}, "values": {"formation_energy_eV_per_atom": -0.251, "energy_above_hull_meV_per_atom": 60, "cohesive_energy_eV_per_atom": 5.19, "band_gap_eV": 0.0, "states_at_fermi_level_per_eV_per_atom": 0.56, "unenhanced_sommerfeld_coefficient_mJ_per_K2_per_mol_of_atoms": 1.31, "density_g_per_cm3": 7.17, "volume_Å3_per_atom": 8.71, "magnetic_order": "ferrimagnetic", "kind_of_order_is_decided_in_this_method": false, "net_moment_μB_per_formula_unit": 2.72, "dimensions_of_bonding": 3, "is_polar": true, "nearest_neighbours_Å": {"B–B": 1.77, "Co–B": 2.06, "Cr–B": 2.21}, "neighbours": {"Cr1": "6 B (2 at 2.21 and 4 at 2.23 Å), 5 Co (4 at 2.51 and 1 at 2.56 Å) and 4 Cr (2 at 2.73 and 2 at 2.76 Å)", "Cr2": "6 B (2 at 2.21, 2 at 2.24 and 2 at 2.27 Å), 6 Co at 2.48 to 2.76 Å and 3 Cr (1 at 2.66, 1 at 2.73 and 1 at 2.76 Å)", "Co1": "6 B (2 at 2.12 and 4 at 2.21 Å), 4 Co at 2.52 Å and 5 Cr (1 at 2.56, 2 at 2.70 and 2 at 2.76 Å)", "Co2": "4 B at 2.06 to 2.12 Å, 6 Cr (2 at 2.48, 2 at 2.49 and 2 at 2.51 Å) and 2 Co at 2.52 Å", "B1": "1 B at 1.81 Å, 2 Co at 2.10 Å and 6 Cr (2 at 2.21 and 4 at 2.24 Å)", "B2 and B3": "1 B at 1.77 to 1.81 Å, 4 Co at 2.06 to 2.21 Å and 4 Cr at 2.21 to 2.27 Å"}, "lowest_mixture_of_other_formulas": [{"formula": "CrB", "space_group": "I4_1/amd", "share_of_atoms": 0.6, "formation_energy_eV_per_atom": -0.424, "structure_is_from": "the Materials Project"}, {"formula": "CoB", "space_group": "Pnma", "share_of_atoms": 0.2, "formation_energy_eV_per_atom": -0.287, "structure_is_from": "the Materials Project"}, {"formula": "Co", "share_of_atoms": 0.2}], "energy_above_that_mixture_meV_per_atom": 60}, "notes_on_the_results": {"notes": ["The formation energy is relative to antiferromagnetic bcc Cr, ferromagnetic fcc Co (lower in r²SCAN than its usual form) and α-rhombohedral B.", "The magnetic order is undecided, since the lowest states are too close to rank with confidence."]}, "run_times": {"relaxation_and_ground_state": ["The learned potential PET-OMat, first guess at the structure, which DFT may not use (10 atoms): 8 s on 4 vCPUs (AMD EPYC).", "r²SCAN single point, 2 runs (10 atoms, 90 k-points, spin-polarised): 2.5 to 3.0 min each on 4 vCPUs (AMD EPYC).", "r²SCAN relaxation, 7 runs (spin-polarised): from 12 s (10 atoms, 400 k-points, 5 steps) to 43 s (20 atoms, 200 k-points, 7 steps) on 16 vCPUs (AMD EPYC), summing to 3.6 min.", "r²SCAN single point, 10 runs (10 atoms, light settings): from 14 s (512 k-points) to 45 s (512 k-points, spin-polarised) on 4 vCPUs (AMD EPYC), summing to 5.2 min.", "r²SCAN single point, 24 runs (spin-polarised): from 14 s (10 atoms, 400 k-points, light settings) to 45 s (20 atoms, 256 k-points, light settings) on 16 vCPUs (AMD EPYC), summing to 10 min.", "r²SCAN single point with band energies (10 atoms, 1,000 k-points, bands at 397 k-points, spin-polarised): 35 s on 16 vCPUs (AMD EPYC).", "Together these used 4.6 vCPU-hours."]}}